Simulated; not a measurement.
{"title": "On bare α-MoO₃(010), Hacac hands one acac to one Mo atom, while the rest of it bonds to an O atom", "sort": "barrier of a ligand's transfer to an oxide", "process": "A model of a step in thermal atomic layer etching. Materials and reagents are varied systematically, so this pair needn't be a known or workable etch.", "equation": "O* + Hacac → O–H* + acac*", "notation": "A star marks what is bound to the surface. Each gas is the one written molecule, though some would condense or form dimers, as those of Al and Ga do strongly. acac is acetylacetonate.", "surface": "bare α-MoO₃(010). The reacting atom is one of the top Mo atoms, chosen for its low coordination. It starts with 6 O as neighbours. Only paths that hand the ligand to that atom were searched.", "series": [{"series": "On oxides, Hacac hands one acac to a metal atom, while the rest of it bonds to an O atom", "what_changes": "the surface", "here": "bare α-MoO₃(010)"}, {"series": "On bare α-MoO₃(010), HL hands one L to one Mo atom, while the rest of it bonds to an O atom", "what_changes": "the ligand L", "here": "acac"}], "method": {"slab": "The slab was cut from the bulk crystal, with one double layer of octahedra, of which the lower Mo and two in three of their O are held. For this record DFT relaxed all but the 27 held atoms of the slab's 72 (Mo₁₈O₅₄), in a periodic cell of 11.04 by 11.71 Å at 90° (1.29 nm²) that is 22.5 Å high.", "dft": "Plane-wave PAW DFT in our DFT code, with a cutoff of 540 eV (around which the plane waves fade out), the Γ point alone, Gaussian smearing of 0.02 eV and a dipole correction. Each gas is one molecule in a box, at the same cutoff. Structures were converged on r²SCAN+rVV10's own forces, to 0.03 eV/Å unless a doubt says otherwise, by our optimiser, in which a learned potential only chooses the next point. Each energy is then a single point with a search for lower electronic states, magnetic ones included. The values in HSE06-D3(BJ), rev-vdW-DF2 and RPBE are such single points on r²SCAN+rVV10's structures, and not those methods' own minima or saddles. RPBE has no dispersion term, so can put a state that dispersion binds, as it does a large adsorbed molecule, far too high. VASP 6.6.1 repeated r²SCAN+rVV10's single points, with its own PAW datasets and a cutoff of 600 eV.", "search": "Paths were searched with the potential PET-MAD (PET-MAD-S 1.6, learned from r²SCAN without spin), with D3(BJ) added. From 16 choices of reacting atoms it relaxed 224 poses with the bonds half made, tried to climb from 37 of them to saddles, and drove the bonds from 20 other starts, and found 20 paths, repeats included. The choices were of these sorts: H goes to a terminal O of the same Mo atom; H goes to a bridging O of the same Mo atom; H goes to a terminal O that isn't bonded to that Mo atom; H goes to a bridging O that isn't bonded to that Mo atom. 2 of the lowest paths were then tried in DFT. The record gives one that runs downhill from the gas if there is one, and otherwise the lowest, preferring those without side reactions. Each saddle has a negative curvature in DFT, and was followed down on both sides. A lower path, or another reaction altogether, may exist. Any barrier between the gas and the path's start wasn't searched for in DFT.", "zero_point_terms": "They are harmonic, from the vibrations of 12 atoms at and around the reacting bonds, with all the others held. None is given for a value whose free molecule isn't wholly among those atoms.", "warnings": "The optimiser's points go through the program's interface for dynamics, which can warn of a trajectory's energy whenever the search jumps to an unrelated structure. A real change of electronic state at a given structure shows against its single point, and is then listed as a doubt."}, "known_errors": ["This sort of step hasn't been checked against measurements on surfaces.", "A search with twice the effort and another seed led DFT to a highest saddle or a product over 0.1 eV lower in 8 of 28 repeated cases (by up to 1.19 eV), and to another sort of outcome in 3. On bare oxides alone, it found a lower one in 4 of 7. A finer k-mesh changed 14 cases' energies by 0.003 eV on average (0.4% of their mean size), and by at most 0.01.", "Molecules and crystals passed our check of the changes between like cases, against measured or tabulated enthalpies, which include the vibrations that these energies lack. r²SCAN+rVV10's mean errors, with their shares of the enthalpies' mean size, were 0.17 eV (5%) for 19 sublimations of halides, 0.10 eV (9%) for 13 gaseous dimers and adducts, 0.31 eV (33%) for 9 gas reactions that each exchange two to four F for Cl (half of it from InF₃ alone) and 0.33 eV (35%) for 4 reactions that form gaseous acetylacetonates. In the first two groups its values mostly lie above the enthalpies. On r²SCAN+rVV10's structures the four shares were 4, 8, 50 and 52% in HSE06-D3(BJ); 11, 10, 39 and 46% in rev-vdW-DF2; 43, 42, 41 and 53% in RPBE; 4, 5, 35 and 24% in ωB97M-V.", "Energies are electronic ones, extrapolated to no smearing, with no zero-point, thermal or entropy terms and no spin–orbit coupling. They hold for this slab and coverage, and the slab's size wasn't varied for this case."], "doubts": ["The face's indices are those of the setting Pbnm. The slab is one sheet, which is too thin for a step that removes Mo.", "Some of these results are doubtful; see the notes after them."], "reacting_bonds": {"site_and_mechanism": "H goes to a terminal O of the same Mo atom", "bonds_to_form": ["O74–Mo55", "H73–O64"], "bonds_to_break": ["H73–O80"], "bonds_free_to_break_or_stay": ["O64–Mo55"]}, "outcome": "One saddle was found on the path.", "values": [{"quantity": "barrier", "definition": "The energy of the saddle less that of intermediate 1.", "eV": {"r²SCAN+rVV10": 0.99, "HSE06-D3(BJ)": 1.2, "rev-vdW-DF2": 1.08, "RPBE": 1.86, "r²SCAN+rVV10 in VASP": 0.99}, "agreement": "The slab's 3 methods with dispersion span 0.21 eV, or 21% of r²SCAN+rVV10's value.", "zero_point_term_to_add_eV": {"r²SCAN+rVV10": -0.08}}, {"quantity": "saddle's energy from the gas", "definition": "The energy of the saddle less that of the reactants apart. It's negative where the saddle lies below the gas's level.", "eV": {"r²SCAN+rVV10": 0.58, "HSE06-D3(BJ)": 0.82, "rev-vdW-DF2": 0.76, "RPBE": 2.11, "r²SCAN+rVV10 in VASP": 0.58}, "agreement": "The slab's 3 methods with dispersion agree on the sign, and span 0.24 eV, or 41% of r²SCAN+rVV10's value. RPBE, without dispersion, has the same sign as r²SCAN+rVV10."}, {"quantity": "reverse barrier", "definition": "The energy of the saddle less that of the path's end.", "eV": {"r²SCAN+rVV10": 0.58, "HSE06-D3(BJ)": 0.48, "rev-vdW-DF2": 0.53, "RPBE": 0.33, "r²SCAN+rVV10 in VASP": 0.57}, "agreement": "The slab's 3 methods with dispersion span 0.10 eV, or 17% of r²SCAN+rVV10's value.", "zero_point_term_to_add_eV": {"r²SCAN+rVV10": -0.08}}, {"quantity": "largest rise", "definition": "Each method's own largest rise from one state to a later one, between the reactants and the products, among the states that it calculated. In r²SCAN+rVV10 it's from intermediate 1 to the saddle.", "eV": {"r²SCAN+rVV10": 0.99, "HSE06-D3(BJ)": 1.2, "rev-vdW-DF2": 1.08, "RPBE": 2.11, "r²SCAN+rVV10 in VASP": 0.99}, "agreement": "The slab's 3 methods with dispersion span 0.21 eV, or 21% of r²SCAN+rVV10's value.", "zero_point_term_to_add_eV": {"r²SCAN+rVV10": -0.08}}, {"quantity": "adsorption energy", "definition": "The energy of intermediate 1 less that of the reactants apart. It's negative where the gas binds, before it reacts. Only places near the reacting sites were searched.", "eV": {"r²SCAN+rVV10": -0.41, "HSE06-D3(BJ)": -0.38, "rev-vdW-DF2": -0.32, "RPBE": 0.25, "r²SCAN+rVV10 in VASP": -0.41}, "agreement": "The slab's 3 methods with dispersion agree on the sign, and span 0.09 eV, or 22% of r²SCAN+rVV10's value. RPBE, without dispersion, has the opposite sign to r²SCAN+rVV10."}, {"quantity": "reaction energy", "definition": "The energy of the path's end less that of the reactants apart. It's negative where the step releases energy. The product is the minimum in which this path ends, and may not be the lowest.", "eV": {"r²SCAN+rVV10": 0.01, "HSE06-D3(BJ)": 0.34, "rev-vdW-DF2": 0.22, "RPBE": 1.79, "r²SCAN+rVV10 in VASP": 0.01}, "agreement": "The slab's 3 methods with dispersion agree on the sign, and span 0.33 eV."}, {"quantity": "reaction energy to the lowest product found", "definition": "The same equation's energy, to the lowest product of a separate search over sites and conformers, which a learned potential proposed and DFT relaxed. No path to that product was calculated. This case's series take this value. Its route or site: H goes to a bridging O of the same Mo atom. In it O46 is bonded to H73, Mo56 and Mo55; Mo55 is bonded to O64, O37, O43, O80, O74, O46 and O48; H73 is bonded to O46; O74 is bonded to C75 and Mo55; O80 is bonded to C78 and Mo55.", "eV": {"r²SCAN+rVV10": -0.19, "HSE06-D3(BJ)": -0.02, "rev-vdW-DF2": 0.03, "RPBE": 1.63, "r²SCAN+rVV10 in VASP": -0.2}, "agreement": "The slab's 3 methods with dispersion lie on both sides of zero, and span 0.22 eV, or 116% of r²SCAN+rVV10's value. RPBE, without dispersion, has the opposite sign to r²SCAN+rVV10."}], "rate_constants": {"about": "log₁₀ of rates in s⁻¹ over one saddle at one site, by harmonic transition-state theory. Each takes its method's energies, and r²SCAN+rVV10's quantum vibrations of the atoms that the zero-point terms cover, with those under 50 cm⁻¹ raised to that. The spread is that of the methods with dispersion. It isn't the whole error, since tunnelling, other paths, anharmonic motion and the other atoms' entropy are left out. None is given where a barrier is too low for the theory, or from a molecule that the method binds by under 3kT. They haven't been checked against measurements, and aren't rates of growth or etching.", "tables": [{"of": "From intermediate 1 over the saddle. The molecule can desorb instead, so this doesn't rank gases by how readily they react.", "rates": [{"celsius": 150, "log10_per_second": {"r²SCAN+rVV10": 1.5, "HSE06-D3(BJ)": -0.9, "rev-vdW-DF2": 0.6, "RPBE": null}, "spread_in_decades": 2.4}, {"celsius": 250, "log10_per_second": {"r²SCAN+rVV10": 3.6, "HSE06-D3(BJ)": 1.7, "rev-vdW-DF2": 2.8, "RPBE": null}, "spread_in_decades": 1.9}, {"celsius": 350, "log10_per_second": {"r²SCAN+rVV10": 5.1, "HSE06-D3(BJ)": 3.4, "rev-vdW-DF2": 4.4, "RPBE": null}, "spread_in_decades": 1.7}]}, {"of": "Backwards from the path's end over the saddle.", "rates": [{"celsius": 150, "log10_per_second": {"r²SCAN+rVV10": 7.0, "HSE06-D3(BJ)": 8.2, "rev-vdW-DF2": 7.5, "RPBE": 10.0}, "spread_in_decades": 1.2}, {"celsius": 250, "log10_per_second": {"r²SCAN+rVV10": 8.2, "HSE06-D3(BJ)": 9.1, "rev-vdW-DF2": 8.6, "RPBE": 10.6}, "spread_in_decades": 0.9}, {"celsius": 350, "log10_per_second": {"r²SCAN+rVV10": 9.0, "HSE06-D3(BJ)": 9.8, "rev-vdW-DF2": 9.3, "RPBE": 11.0}, "spread_in_decades": 0.8}]}]}, "notes": ["Where two minima follow each other on the path, the saddle between them wasn't located. They can differ in conformation or in bonding.", "HSE06-D3(BJ)'s values are less sure, since the program warned of the surface before the step, intermediate 1, the saddle and the path's end (dispersion reference change).", "D3's coefficients for Mo switch near these structures, by a step of about 0.15 eV for each such atom, so HSE06-D3(BJ)'s values, and any that build on them, are less sure."], "states": {"about": "All of these are r²SCAN+rVV10's, unless a key names another method. An atom's number is its place in the cell, and a bonded neighbour is any atom within about 1.3 times the sum of the covalent radii, which at a saddle can be a mere contact. Energies count from the surface before the step, with any arriving gas far away. An imaginary wavenumber is from DFT's curvature along a direction that the optimiser's model gave, so its size is a lower limit. Stiff vibrations are the harmonic ones above 1300 cm⁻¹, of the atoms around the reacting bonds alone. A slab's gap and edges are those of the whole thin slab at its k-points, surface states and underside included, so they aren't the material's own. Where a molecule has no bound empty level, its LUMO is a state of its box. The dipole is the whole cell's, and is positive where its positive end is on top.", "in_order": [{"state": "the surface before the step", "is": "a minimum", "lengths_Å": {"O64–Mo55": 1.67}, "bonded_neighbours_Å": {"Mo55": "O64 1.67, O46 1.75, O37 1.93, O43 1.94, O48 2.18, O28 2.40", "O64": "Mo55 1.67"}, "bader_charges_e": {"Mo55": 2.8, "O64": -0.71}, "gap_eV": {"r²SCAN+rVV10": 2.68, "HSE06-D3(BJ)": 3.66}, "band_edges_from_the_vacuum_eV": {"r²SCAN+rVV10": {"highest_filled": -9.24, "lowest_empty": -6.57}, "HSE06-D3(BJ)": {"highest_filled": -9.99, "lowest_empty": -6.33}}, "dipole_e_Å": 0.03}, {"state": "the arriving gas", "is": "a molecule of C₅H₈O₂", "lengths_Å": {"H73–O80": 1.03}, "stiff_vibrations_per_cm": [1336, 1555, 1634, 2607], "bonded_neighbours_Å": {"H73": "O80 1.03", "O74": "C75 1.25", "O80": "H73 1.03, C78 1.31"}, "bader_charges_e": {"H73": 0.64, "O74": -1.2, "O80": -1.2}, "homo_lumo_gap_eV": {"r²SCAN+rVV10": 4.08, "HSE06-D3(BJ)": 4.96}}, {"state": "the path's start", "is": "a minimum", "energy_eV": -0.38, "lengths_Å": {"O74–Mo55": 4.77, "H73–O64": 2.89, "H73–O80": 1.03, "O64–Mo55": 1.67}}, {"state": "intermediate 1", "is": "a minimum", "energy_eV": -0.41, "lengths_Å": {"O74–Mo55": 3.8, "H73–O64": 2.27, "H73–O80": 1.02, "O64–Mo55": 1.66}, "stiff_vibrations_per_cm": [1335, 1531, 1617, 2678], "bonded_neighbours_Å": {"Mo55": "O64 1.66, O46 1.75, O43 1.93, O37 1.94, O48 2.19, O28 2.39", "O64": "Mo55 1.66", "H73": "O80 1.02", "O74": "C75 1.25", "O80": "H73 1.02, C78 1.32"}, "bader_charges_e": {"Mo55": 2.8, "O64": -0.7, "H73": 0.64, "O74": -1.19, "O80": -1.19, "sum over the atoms from the gas": 0.05}, "gap_eV": {"r²SCAN+rVV10": 0.27, "HSE06-D3(BJ)": 0.88}, "dipole_e_Å": 0.6}, {"state": "the saddle", "is": "a saddle", "energy_eV": 0.58, "lengths_Å": {"O74–Mo55": 2.02, "H73–O64": 1.06, "H73–O80": 1.45, "O64–Mo55": 1.82}, "angles_deg": {"O64–Mo55–O74": 80, "O80–H73–O64": 162, "Mo55–O64–H73": 100}, "imaginary_wavenumber_per_cm": 207, "stiff_vibrations_per_cm": [1311, 1554, 2159], "bonded_neighbours_Å": {"Mo55": "O46 1.72, O64 1.82, O43 1.90, O74 2.02, O37 2.16, O48 2.19", "O64": "H73 1.06, Mo55 1.82", "H73": "O64 1.06", "O74": "C75 1.31, Mo55 2.02", "O80": "C78 1.25"}, "bader_charges_e": {"Mo55": 2.82, "O64": -0.97, "H73": 0.64, "O74": -1.17, "O80": -1.21, "sum over the atoms from the gas": 0.19}, "gap_eV": {"r²SCAN+rVV10": 1.39, "HSE06-D3(BJ)": 2.05}, "dipole_e_Å": 0.94}, {"state": "the path's end", "is": "a minimum", "energy_eV": 0.01, "lengths_Å": {"O74–Mo55": 2.13, "H73–O64": 0.98, "H73–O80": 2.47, "O64–Mo55": 1.85}, "stiff_vibrations_per_cm": [1389, 1533, 3470], "bonded_neighbours_Å": {"Mo55": "O46 1.72, O64 1.85, O43 1.95, O74 2.13, O48 2.14, O37 2.19, O80 2.21", "O64": "H73 0.98, Mo55 1.85", "H73": "O64 0.98", "O74": "C75 1.28, Mo55 2.13", "O80": "C78 1.27, Mo55 2.21"}, "bader_charges_e": {"Mo55": 2.84, "O64": -1.01, "H73": 0.6, "O74": -1.16, "O80": -1.18, "sum over the atoms from the gas": 0.19}, "gap_eV": {"r²SCAN+rVV10": 1.78, "HSE06-D3(BJ)": 2.48}, "dipole_e_Å": 1.14, "other_bonds_since_the_reactants": "Mo55–O80 formed, and O28–Mo55 parted"}]}, "structures": {"about": "Positions in Å of the reacting groups and the atoms that hold them, with the vacuum along +z. The minima and saddles are r²SCAN+rVV10's. The slab is periodic in its plane, so two bonded atoms may be printed a cell apart.", "the path's start": "O28 0.91 -0.01 8.18; O37 2.75 -0.01 10.03; O43 -0.93 -0.01 10.04; O46 0.92 2.02 10.30; O48 0.91 -1.89 10.32; Mo55 0.92 0.29 10.55; O64 0.92 0.15 12.22; H73 1.40 0.05 15.06; O74 1.37 1.56 15.13; C75 0.15 1.77 14.99; C76 -0.37 3.18 15.06; C77 -0.77 0.70 14.78; C78 -0.32 -0.61 14.78; C79 -1.19 -1.79 14.57; O80 0.95 -0.88 14.96; H81 -0.92 3.30 16.00; H82 -1.08 3.37 14.25; H83 0.45 3.89 15.03; H84 -1.82 0.90 14.63; H85 -0.81 -2.37 13.72; H86 -2.22 -1.50 14.39; H87 -1.13 -2.45 15.44", "the saddle": "O28 0.90 -0.01 8.14; O37 2.73 0.00 10.02; O43 -0.95 -0.03 10.09; O46 1.10 1.91 10.34; O48 0.90 -1.83 10.34; Mo55 0.76 0.30 10.85; O64 1.60 -0.27 12.36; H73 0.87 -0.93 12.74; O74 -0.42 1.13 12.27; C75 -0.54 1.17 13.57; C76 -0.55 2.54 14.16; C77 -0.76 0.09 14.40; C78 -0.91 -1.26 13.96; C79 -1.79 -2.18 14.75; O80 -0.36 -1.68 12.92; H81 -0.92 2.52 15.19; H82 -1.16 3.21 13.56; H83 0.46 2.94 14.15; H84 -1.03 0.32 15.42; H85 -2.81 -2.06 14.39; H86 -1.78 -1.93 15.81; H87 -1.50 -3.21 14.58", "the path's end": "O28 0.90 -0.03 8.08; O37 2.74 0.00 10.05; O43 -0.97 0.01 10.10; O46 0.98 1.82 10.29; O48 0.98 -1.78 10.29; Mo55 0.76 0.24 10.96; O64 1.89 0.23 12.43; H73 1.53 0.16 13.34; O74 -0.38 1.46 12.28; C75 -0.52 1.36 13.54; C76 -0.98 2.59 14.26; C77 -0.35 0.17 14.25; C78 -0.47 -1.05 13.57; C79 -0.93 -2.27 14.30; O80 -0.30 -1.15 12.32; H81 -0.82 2.49 15.33; H82 -2.05 2.70 14.07; H83 -0.48 3.47 13.86; H84 -0.49 0.18 15.32; H85 -2.01 -2.37 14.14; H86 -0.75 -2.17 15.37; H87 -0.45 -3.16 13.90"}, "notes_on_the_results": {"doubts": ["The program warned of the lowest product in HSE06-D3(BJ) (dispersion reference change).", "In the path's start the gap has closed, or nearly, so electrons have probably moved in a way that this functional and cell describe poorly."]}, "run_times": ["search for a molecule's low forms with the learned potential OrbMol-v2 (15 atoms): 105 s on 8 vCPUs (AMD EPYC).", "search for the step's paths with the learned potential PET-MAD and D3(BJ) (87 atoms): 6,178 s on 16 vCPUs (AMD EPYC).", "r²SCAN+rVV10 relaxation in our DFT code, with the learned potential PET-MAD choosing the steps, 10 runs (72 to 87 atoms): 51 to 669 s each on 16 vCPUs (AMD EPYC, Intel Xeon).", "r²SCAN+rVV10 single point in our DFT code, with a search for lower electronic states, 14 runs (72 to 87 atoms): 62 to 410 s each on 16 vCPUs (AMD EPYC, Intel Xeon).", "r²SCAN+rVV10 relaxation of a molecule in our DFT code, with the learned potential PET-MAD choosing the steps (15 atoms): 26 s on 8 vCPUs (AMD EPYC).", "r²SCAN+rVV10 single point of a molecule in our DFT code, with a search for lower electronic states (15 atoms): 35 s on 8 vCPUs (AMD EPYC).", "r²SCAN+rVV10 search for saddles and their ends in our DFT code, with the learned potential PET-MAD choosing the steps (87 atoms): 2,164 s on 16 vCPUs (AMD EPYC).", "search for the lowest product with the learned potential PET-MAD and D3(BJ) (87 atoms): 677 s on 16 vCPUs (Intel Xeon).", "rev-vdW-DF2 single point in our DFT code, with a search for lower electronic states, 2 runs (72 to 87 atoms): 33 to 44 s each on 16 vCPUs (AMD EPYC).", "RPBE single point in our DFT code, with a search for lower electronic states, 2 runs (72 to 87 atoms): 22 to 27 s each on 16 vCPUs (AMD EPYC).", "HSE06-D3(BJ) single point in our DFT code, with a search for lower electronic states (87 atoms): 583 s on 16 vCPUs (Intel Xeon).", "ωB97M-V single point in our DFT code, with a search for lower electronic states (87 atoms): 1,774 s on 16 vCPUs (Intel Xeon).", "rev-vdW-DF2 single point of a molecule in our DFT code, with a search for lower electronic states (15 atoms): 24 s on 8 vCPUs (AMD EPYC).", "RPBE single point of a molecule in our DFT code, with a search for lower electronic states (15 atoms): 13 s on 8 vCPUs (AMD EPYC).", "HSE06-D3(BJ) single point of a molecule in our DFT code, with a search for lower electronic states (15 atoms): 35 s on 8 vCPUs (AMD EPYC).", "HSE06-D3(BJ) single point in our DFT code, with a search for lower electronic states (72 atoms): 12 s on one H200.", "rev-vdW-DF2 single points on 3 structures in our DFT code, with a search for lower electronic states (87 atoms): 127 s on 16 vCPUs (AMD EPYC).", "RPBE single points on 3 structures in our DFT code, with a search for lower electronic states (87 atoms): 106 s on 16 vCPUs (AMD EPYC).", "HSE06-D3(BJ) single points on 3 structures in our DFT code, with a search for lower electronic states (87 atoms): 78 s on one H200.", "r²SCAN+rVV10 force constants by finite differences in our DFT code, 4 runs (72 to 87 atoms): 241 to 604 s each on 16 vCPUs (AMD EPYC).", "r²SCAN+rVV10 force constants by finite differences in our DFT code (15 atoms): 125 s on 8 vCPUs (AMD EPYC)."]}